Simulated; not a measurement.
{"formula": "SmScO3", "space_group": "Pnma", "property": "electric field gradients and quadrupole couplings", "method": {"name": "r²SCAN", "program": "our DFT code", "known_error": "In our tests on 74 crystals, 83 quadrupole couplings of various elements lay typically 10% from the measured ones, and within 25% four times in five, though small ones can be far off."}, "notes": ["The gradients are for atoms at rest. Vzz is the tensor's principal value of largest size. A coupling is the size of eQVzz/h, for the isotope's tabulated quadrupole moment Q (Stone, IAEA, INDC(NDS)-0833, 2021). A site's number counts its element's sites in the structure's order.", "Any hyperfine field from the 4f moments of Sm is left out.", "The remaining notes are on the crystal's structure and ground state.", "Sm is calculated as trivalent, with its 4f electrons held in the core, so their moment and levels are left out. Its PAW file is pslibrary's, regenerated with an added f projector that was set by agreement with VASP.", "Sm's empty 4f level may really lie below the conduction band, and narrow the gap.", "The gap in r²SCAN is usually too narrow, unless a real 4f level lies inside it."], "caution": "Some of these results are doubtful; see the notes after them.", "structure": {"cell": {"a": 5.774, "b": 7.966, "c": 5.513}, "sites": [["Sm", "4c", 0.0603, 0.25, 0.4825], ["Sc", "4a", 0, 0, 0], ["O", "4c", 0.4542, 0.25, 0.6167], ["O", "8d", 0.1971, 0.5612, 0.6952]], "relaxed_in": "r²SCAN", "starting_structure": "a measured one from the Crystallography Open Database"}, "values": {"sites": {"Sm": {"Vzz_1e21_V_per_m2": null}, "Sc": {"Vzz_1e21_V_per_m2": -1.01, "asymmetry": 0.81, "Vzz_axis": "at 15° to its shortest bond (to O)", "isotope": "45Sc", "quadrupole_coupling_size_MHz": 5.38, "highest_NQR_line_MHz": 1.07}, "O1": {"Vzz_1e21_V_per_m2": 0.78, "asymmetry": 0.37, "isotope": "17O", "quadrupole_coupling_size_MHz": 0.483, "highest_NQR_line_MHz": 0.141}, "O2": {"Vzz_1e21_V_per_m2": 2.21, "asymmetry": 0.4, "isotope": "17O", "quadrupole_coupling_size_MHz": 1.37, "highest_NQR_line_MHz": 0.398}}}, "ground_state": {"method": "r²SCAN", "program": "our DFT code", "energy_above_hull_meV_per_atom": 0, "magnetic_order_without_4f_moments": "none"}, "notes_on_the_results": {"notes": ["In 10²¹ V/m², Vzz comes out as −15.5 (asymmetry 0.55) at Sm. That isn't given as a value, since the 4f electrons are frozen as a round shell, which leaves out their own gradient.", "Where the asymmetry is near 1, Vzz's sign and axis say little.", "The remaining notes are on the crystal's structure and ground state.", "Learned potentials relaxed some other structures of this formula and put them higher, and DFT didn't calculate them, so one may still be lower."]}, "run_times": {"this_property": ["Our DFT code, r²SCAN single point with electric field gradients (20 atoms, 150 k-points): 17 s on 4 vCPUs (AMD EPYC)."]}}